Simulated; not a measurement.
{"formula": "Ca3Ni7Pd2", "space_group": "R-3m", "property": "magnetocrystalline anisotropy and orbital moments", "method": {"name": "r²SCAN with spin–orbit coupling, in the projected form, by second variation, summed by tetrahedra, without the spins' canting", "program": "dft", "known_error": "On 20 ferromagnetic metals in our tests, given their measured structures and orders, it had the measured easy direction for 16 and the anisotropy constant within a factor of two for 10, but another order can reverse its sign. r²SCAN has no unique form for spins that can tilt. On 60 random magnets with small cells, in the DFT code but with smearing, older PAW data and coarser k-meshes, the spin–orbit part in its multicollinear form, which we trust less, differed from the projected form's by a median of 21%, and had the other sign for 6."}, "notes": ["The anisotropy is for 0 K, and includes the dipolar energy. We haven't tested the orbital moments against measurements.", "An element's sites are numbered as they come in the structure.", "The remaining notes are on the crystal's structure and ground state.", "r²SCAN can give a metal moments that are too large, or that the real one lacks, and can choose the wrong order."], "caution": "The crystal's structure or ground state is in some doubt; see the notes after the results.", "values": {"anisotropy_constant_MJ_per_m3": -0.16, "anisotropy_energy_meV_per_magnetic_atom": -0.025, "easy_plane_at_right_angles_to": "c", "direction_is_clear_of_the_k_point_error": true, "spin_magnetisation_T": 0.18, "orbital_moments_μB": {"spins along c": {"Ni1": 0.028, "Ni2": 0.038, "Pd": 0.008}, "spins along a": {"Ni1": 0.028, "Ni2": 0.04, "Pd": 0.011}}}, "structure": {"cell": {"a": 5.014, "c": 24.886}, "sites": [["Ca", "3a", 0, 0, 0], ["Ca", "6c", 0, 0, 0.1404], ["Ni", "3b", 0, 0, 0.5], ["Ni", "18h", 0.1658, 0.8342, 0.4188], ["Pd", "6c", 0, 0, 0.3322]], "relaxed_in": "r²SCAN", "starting_structure": "a calculated one from the Open Quantum Materials Database"}, "ground_state": {"method": "r²SCAN", "program": "dft", "energy_above_hull_meV_per_atom": 63, "magnetic_order": "ferromagnetic", "kind_of_order_is_decided_in_this_method": false}, "notes_on_the_results": {"notes": ["Spin–orbit coupling is added to the collinear state by second variation. In r²SCAN the spin moments within atomic spheres are Ca2 −0.05, Ni1 0.42, Ni2 0.48, Pd 0.10 μB.", "The spins lie in the plane at right angles to c. Along c they cost 0.0250 meV per magnetic atom more, so K = −0.155 MJ/m³, to within about 0.015 from the k-points and how they are summed.", "In meV per magnetic atom, the energy along a less that along c is made of −0.0202 from spin–orbit coupling in second variation with smearing, −0.0042 from removing the smearing and −0.0005 from the dipolar fields between the atoms (without a sample's shape). Half the change in each element's spin–orbit energy is Ca −0.0003, Ni −0.0351, Pd +0.0164. That splits what two elements cause together equally between them, and would add up to the first part if second order were exact.", "Orbital moments are means over a site's atoms, projected on orthogonalised (Löwdin) atomic orbitals, in second variation, and positive where parallel to the atom's spin.", "The anisotropy field 2|K|/M would be 2.15 T, but no field, magnetic hardness or energy product is given as a value where μ₀M is under 0.2 T.", "The dipolar part is summed over the spin density of the run without spin–orbit coupling. It leaves out each atom's field on itself, taking an atom to be all the points that lie nearest to it.", "In its projected form, r²SCAN sees the spin density only along the direction that is being tested, so a tilt of the spins away from that direction has no exchange field. Symmetry lets the spins cant when they lie along some of these directions. The projected form leaves out the energy of that canting, which can exceed the whole anisotropy, and reverse its sign.", "The finest k-mesh has 2,048 points. The directions' energies are summed on it by tetrahedra, which have no smearing but converge more slowly with the k-mesh. The density, the spin and orbital moments and the elements' shares have a Gaussian smearing of 0.1 eV. The PAW data and the cutoff, of 528 eV, are the defaults of the DFT code.", "The remaining notes are on the crystal's structure and ground state.", "The magnetic order is undecided, since the lowest states are too close to rank with confidence."]}, "run_times": {"this_property": ["r²SCAN single point (12 atoms, 256 k-points, spin-polarised): 77 s on 4 vCPUs (Intel Xeon).", "NumPy and SciPy, dipolar sum over the spin density: 16 s on 4 vCPUs (Intel Xeon).", "r²SCAN single point with force-theorem magnetic anisotropy, continued from the converged state (12 atoms, 256 k-points, 2,048-point k-mesh for the non-self-consistent bands, spin-polarised): 17 min on 4 vCPUs (Intel Xeon).", "Together these used 75 vCPU-minutes."]}}